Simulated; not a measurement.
{"formula": "BaYZn3CoO7", "space_group": "Cmc2_1", "property": "dielectric response", "method": {"name": "r²SCAN+U (U = 2.3 eV on Co) finite displacements for the vibrations and the Born charges, by forces and Berry phases, and HSE06 perturbation theory for the electronic permittivity, at 0 K, in its magnetic order", "program": "dft", "known_error": "In our tests of this method on magnetic insulators in which HSE06 gave a value, most of them with a U, the electronic permittivity was typically 5% from the measured one (12 crystals, whose mean errors reached 10%), and the static one typically 7% (15, many measured at room temperature, whose mean errors reached 21%)."}, "notes": ["Perturbation theory here doesn't take r²SCAN with spin, so the electronic permittivity is HSE06's, on the same structure.", "The indices and the reflectance, at normal incidence, hold well below the gap and above the vibrations, and the polarisability is by Clausius and Mossotti's relation. A single permittivity is a mean over directions, and the single index and the reflectance follow from the mean electronic permittivity. The principal indices are listed lowest first, and the birefringence is their spread.", "Tensors have x along a and y in the plane of a and b, and a Born tensor is that of the atom at its site's listed position, with a row for each direction of the field. An element's sites are numbered in the structure's order.", "The listed frequencies are harmonic, at Γ and transverse, with each degenerate set given once, and a negative one is imaginary. Stability away from Γ wasn't calculated.", "The remaining notes are on the crystal's structure and ground state.", "In our tests on oxides, the gap in r²SCAN with a U missed measured ones by 0.5 eV on average, and was about as often too wide as too narrow.", "r²SCAN+U can choose the wrong magnetic order, or give one to a crystal that really has none.", "With a U, an order of the d orbitals can distort a crystal far more than it really does."], "values": {"static_permittivity": null, "electronic_permittivity": 3.88, "ionic_permittivity": null, "refractive_index": 1.97, "principal_refractive_indices": [1.955, 1.972, 1.979], "birefringence": 0.024, "reflectance_below_the_gap": 0.107, "electronic_polarisability_Å3_per_formula_unit": 20.9, "static_permittivity_tensor": null, "electronic_permittivity_tensor": [[3.89, 0, 0], [0, 3.92, 0], [0, 0, 3.82]], "born_charges_e": [{"site": "Ba", "mean": 2.71, "tensor": [[2.57, 0, 0], [0, 2.75, -0.18], [0, -0.14, 2.82]]}, {"site": "Y", "mean": 4.11, "tensor": [[4.46, 0, 0], [0, 4.12, 0.14], [0, -0.04, 3.75]]}, {"site": "Zn1", "mean": 2.08, "tensor": [[2.13, 0, 0], [0, 2.06, -0.26], [0, 0.17, 2.05]]}, {"site": "Zn2", "mean": 2.01, "tensor": [[2.02, 0.12, -0.25], [0.11, 2.1, 0.11], [0.14, -0.14, 1.92]]}, {"site": "Co", "mean": 2.98, "tensor": [[3.31, 0, 0], [0, 2.84, 0.44], [0, 0.55, 2.79]]}, {"site": "O1", "mean": -2.24, "tensor": [[-2.33, 0, 0], [0, -2.47, -0.35], [0, -0.35, -1.93]]}, {"site": "O2", "mean": -2.34, "tensor": [[-1.68, 0, 0], [0, -3.12, 0.13], [0, 0.33, -2.23]]}, {"site": "O3", "mean": -2.09, "tensor": [[-1.87, 0, 0], [0, -1.77, -0.16], [0, -0.12, -2.64]]}, {"site": "O4", "mean": -2.34, "tensor": [[-2.89, 0.76, -0.05], [0.65, -1.96, -0.04], [0.16, -0.09, -2.17]]}, {"site": "O5", "mean": -2.27, "tensor": [[-2.43, 0, 0.21], [-0.01, -2.34, 0.16], [0.28, 0.18, -2.05]]}], "infrared_active_frequencies_cm-1": [-46, 40, 50, 68, 70, 71, 76, 77, 80, 100, 107, 113, 118, 128, 129, 137, 141, 155, 167, 168, 169, 187, 199, 209, 213, 229, 232, 246, 254, 256, 257, 270, 297, 299, 311, 403, 422, 424, 428, 434, 438, 442, 488, 496, 505, 506, 511, 521, 523, 545, 566, 567, 579, 603, 605, 611, 622, 656, 668], "permittivity_that_each_adds": null, "other_optical_frequencies_cm-1": [14, 45, 73, 88, 101, 118, 146, 177, 217, 255, 422, 435, 473, 508, 521, 586], "highest_polar_longitudinal_frequency_cm-1": 678}, "structure": {"cell": {"a": 6.314, "b": 11.074, "c": 10.251}, "sites": [["Ba", "4a", 0, 0.1833, 0], ["Y", "4a", 0, 0.1688, 0.3518], ["Zn", "4a", 0, 0.3297, 0.6714], ["Zn", "8b", 0.2416, 0.0819, 0.6696], ["Co", "4a", 0, 0.4991, 0.9223], ["O", "4a", 0, 0.0155, 0.2118], ["O", "4a", 0, 0.3429, 0.477], ["O", "4a", 0, 0.4997, 0.7357], ["O", "8b", 0.2305, 0.4073, 0.9769], ["O", "8b", 0.2455, 0.252, 0.224]], "relaxed_in": "r²SCAN+U (U = 2.3 eV on Co)", "starting_structure": "a calculated one from the Materials Project"}, "ground_state": {"method": "r²SCAN+U", "program": "dft", "energy_above_hull_meV_per_atom": 14, "magnetic_order": "antiferromagnetic"}, "notes_on_the_results": {"notes": ["The static permittivity is too unsure to count as a result. A vibration at Γ is imaginary, at 46i cm⁻¹, so in r²SCAN+U the crystal would distort, unless zero-point motion or heat holds it. The ions' response holds only at a minimum. Moving the atoms along the vibration at 46i cm⁻¹ would lower the space group to Cc. From the electrons and the real vibrations alone, the static permittivity would be 23.6 along a, 15.2 along b and 22.7 along c, with a mean of 20.5. That leaves out a polar vibration that came out imaginary or at zero, so a real crystal's value may be far higher for a field along that vibration's dipole.", "The lowest optical vibration's kinetic energy is 74% O and 15% Ba, and the highest one's 98% O.", "By site, the lowest vibration's kinetic energy is 58% O2, 15% Ba and 10% O5.", "For comparison, the crystal was relaxed again and calculated wholly in PBEsol, with a U of 3.32 eV on Co. Its volume there is 1.1% smaller. Its gap on the k-mesh is then 1.13 eV. That gives a mean electronic permittivity of 4.87 and no firm static one, with the lowest vibration at 65i cm⁻¹. That relaxation, and any run in PBEsol with phonons or Berry phases, count in this record's times, but not in its values.", "The remaining notes are on the crystal's structure and ground state.", "The crystal's relaxation began in space group P6_3mc with 26 atoms in the primitive cell, and didn't keep that symmetry."]}, "run_times": {"this_property": ["r²SCAN+U finite-difference Γ-point phonons with their ground state (52 atoms, 24 k-points, spin-polarised): 41 min on 16 vCPUs (Intel Xeon).", "r²SCAN+U single point with Berry-phase polarisation, 47 runs (52 atoms, 45 k-points, spin-polarised): 45 s to 5.1 min each on 16 vCPUs, summing to 1.8 h.", "HSE06 single point (52 atoms, 12 k-points, spin-polarised): 41 min on 16 vCPUs (Intel Xeon).", "HSE06 DFPT permittivity and Born charges with their ground state (52 atoms, 12 k-points, spin-polarised): 4.7 h on 32 vCPUs (Intel Xeon).", "PBEsol+U single point, 2 runs (52 atoms, 16 k-points, spin-polarised): 50 s to 1.8 min each on 4 vCPUs (Intel Xeon).", "PBEsol+U single point (52 atoms, 54 k-points, spin-polarised): 75 s on 16 vCPUs (Intel Xeon).", "PBEsol+U search for the lowest filling of the orbitals (52 atoms, 4 k-points, spin-polarised, light settings): 98 s on 16 vCPUs (Intel Xeon).", "PBEsol+U relaxation (52 atoms, 16 k-points, spin-polarised, 6 steps): 39 s on 16 vCPUs (Intel Xeon).", "PBEsol+U single point with band energies, 2 runs (52 atoms, 54 k-points, spin-polarised): 46 s (bands at 15 k-points) and 74 s (bands at 55 k-points) on 16 vCPUs.", "PBEsol+U DFPT Γ-point phonons, permittivity and Born charges with their ground state (52 atoms, 45 k-points, further k-points of its own for the field's response, spin-polarised): 60 min on 16 vCPUs (Intel Xeon).", "Together these used 217 vCPU-hours."]}}